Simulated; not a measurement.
{"formula": "Co4Ni15Ir", "space_group": "P4/mmm", "property": "orbital make-up of the electronic states", "method": {"name": "r²SCAN, with Löwdin's projections of the states", "program": "our DFT code", "known_error": "In our tests on 61 crystals, our DFT code and VASP agreed within 0.05 eV on a centre and 1 point on a share nine times in ten, but another choice of orbitals often changes a share by 10 to 60% of itself, and typically moves a centre by 0.1 eV, or by 0.3 for an early metal's d and 0.7 for a metal's p."}, "notes": ["Our DFT code projects the states on free atoms' orbitals, made orthogonal by Löwdin's method, and our own script averages over energy, so counts and shares are approximate.", "A shell's centre is the mean energy of the middle 80% of its filled states, over all its element's atoms, and its marks are the means around their 10% and 90% points. Its count includes its share of the bonds, so a formally empty shell has one too.", "Energies are from the Fermi level, and states are counted down to −12 eV. A shell may have gaps between its marks, so its centre is a mean and needn't be a level. Weight in a distant band can pull a mark far out, and the centre too.", "Densities of states are of both spins, and are converged to about 5%, except beside narrow peaks and in dips. Those at the Fermi level are averaged over about 0.1 eV, so beside a steep edge they take in its tail.", "The rest of the states lies in shells that aren't named, such as most elements' outer s, or in no orbital, as between the atoms. Most metals' empty p shells aren't projected on, so their neighbours' counts and shares take in part of that weight.", "These states are calculated without spin–orbit coupling, which would split Ir 5d.", "The remaining notes are on the crystal's structure and ground state.", "r²SCAN puts the magnetic metals Cr, Fe and Co too low in energy beside many of their compounds, so one that has been made can seem unstable, most of all where that element is among its competing phases.", "The magnetic orders were compared without spin–orbit coupling, which is strong on Ir, and can change which is lowest.", "r²SCAN can give a metal moments that are too large, or that the real one lacks, and can choose the wrong order."], "structure": {"cell": {"a": 3.556, "c": 17.154}, "sites": [["Co", "2g", 0, 0, 0.2053], ["Co", "2g", 0, 0, 0.4015], ["Ni", "1c", 0.5, 0.5, 0], ["Ni", "2e", 0, 0.5, 0.5], ["Ni", "2h", 0.5, 0.5, 0.2043], ["Ni", "2h", 0.5, 0.5, 0.4017], ["Ni", "4i", 0, 0.5, 0.1063], ["Ni", "4i", 0, 0.5, 0.3031], ["Ir", "1a", 0, 0, 0]], "relaxed_in": "r²SCAN", "starting_structure": "a calculated one from the Alexandria database"}, "values": {"filled_shells": {"Co 3d": {"electrons_per_atom": 7.7, "centre_eV": -3.09, "lower_mark_eV": -5.1, "upper_mark_eV": -0.9}, "Ni 3d": {"electrons_per_atom": 8.8, "centre_eV": -2.47, "lower_mark_eV": -4.5, "upper_mark_eV": -0.9}, "Ir 5d": {"electrons_per_atom": 8.1, "centre_eV": -3.46, "lower_mark_eV": -5.8, "upper_mark_eV": -0.6}}, "states_at_the_fermi_level_per_eV_per_atom": 1.05, "mean_states_per_eV_per_atom_in_ranges_from_the_fermi_level": {"−1.5 to 0 eV": 1.46, "−0.3 to 0 eV": 0.9, "0 to 0.3 eV": 1.27, "0 to 1.5 eV": 0.84}, "shares_at_the_fermi_level_percent": {"Ni 3d": 68, "Co 3d": 21, "Ir 5d": 4, "the rest": 7}, "states_at_the_fermi_level_per_eV_per_atom_of_its_element": {"Co 3d": 1.07, "Ni 3d": 0.94, "Ir 5d": 0.91}}, "ground_state": {"method": "r²SCAN", "program": "our DFT code", "energy_above_hull_meV_per_atom": 30, "magnetic_order": "ferromagnetic"}, "notes_on_the_results": {"notes": ["Within 1.5 eV of the Fermi level the density of states, per eV and atom and averaged over about 0.1 eV, is highest (2.89) at −1.45 eV. Within 1.5 eV of the Fermi level it is lowest (0.31) at the upper end of that range."]}, "run_times": {"this_property": ["Our DFT code, r²SCAN single point with density of states (20 atoms, 300 k-points, 1,296-point k-mesh for the density of states, spin-polarised): 3.5 min on 16 vCPUs (Intel Xeon)."]}}